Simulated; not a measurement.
{"formula": "BaLaCrO4", "space_group": "I4mm", "property": "magnetic ordering temperature, exchange couplings and magnons", "method": {"name": "r²SCAN linear response, with a classical Monte Carlo", "program": "The DFT code and UppASD 6.0.2", "known_error": "On insulators it came within a fifth of the measured ordering temperature for 10 of 16 in our first test, but within a quarter for only 3 of 11 in a second, where it gave 0.5 to 5 times the measured one."}, "notes": ["The spins are turned slightly, with all the electrons free to relax, and the energy is mapped on E = −Σ J e·e over pairs of unit vectors, so a positive J favours parallel spins.", "The response is on a k-mesh of 162 points, with 152 empty bands and a smearing of 0.05 eV.", "The response leaves out the U with which the crystal was relaxed.", "The Curie–Weiss temperature is much rougher than an ordering temperature, and can have the wrong sign where couplings compete.", "A coupling's neighbours are the number of such pairs that an atom of its first site has, on average.", "With the same couplings, quantum spins S would have mean-field and Curie–Weiss temperatures (S + 1)/S times as large as these classical ones.", "For Cr, Mn, Fe and Ni, r²SCAN's couplings are about 1.1 to 1.7 times too strong (judging by Alaei et al., arXiv:2504.15764). Classical spins order too low, which partly hides that in the temperature.", "The remaining notes are on the crystal's structure and ground state.", "In our tests on oxides, the gap in r²SCAN with a U missed measured ones by 0.5 eV on average, and was about as often too wide as too narrow.", "r²SCAN+U can choose the wrong magnetic order, or give one to a crystal that really has none."], "caution": "Some of these results are doubtful; see the notes after them.", "structure": {"cell": {"a": 3.934, "c": 12.773}, "sites": [["Ba", "2a", 0, 0, 0], ["La", "2a", 0, 0, 0.2829], ["Cr", "2a", 0, 0, 0.645], ["O", "2a", 0, 0, 0.4738], ["O", "2a", 0, 0, 0.8008], ["O", "4b", 0, 0.5, 0.1547]], "relaxed_in": "r²SCAN+U (U = 1 eV on Cr)", "starting_structure": "a calculated one from the Alexandria database"}, "values": {"neel_temperature_K": 133, "mean_field_temperature_K": 321, "curie_weiss_temperature_K": -330, "model_keeps_the_order": true, "magnon_bandwidth_meV": 56, "fastest_magnon_speed_km_per_s": 24, "mean_spins_with_what_they_induce_μB": {"Cr": 2.94}, "chief_couplings": [{"pair": "Cr–Cr", "distance_Å": 3.93, "neighbours": 4, "spins": "opposed", "J_meV": -21.0}, {"pair": "Cr–Cr", "distance_Å": 5.56, "neighbours": 4, "spins": "parallel", "J_meV": -0.21}, {"pair": "Cr–Cr", "distance_Å": 6.97, "neighbours": 8, "spins": "half opposed", "J_meV": -0.02}, {"pair": "Cr–Cr", "distance_Å": 7.87, "neighbours": 4, "spins": "parallel", "J_meV": -0.05}]}, "ground_state": {"method": "r²SCAN+U", "program": "dft", "energy_above_hull_meV_per_atom": 6, "magnetic_order": "antiferromagnetic"}, "notes_on_the_results": {"notes": ["In this calculation it is an insulator.", "All of one atom's couplings add up to: Cr +83.1 meV. In such a sum each counts as positive where it favours this order. The model fades them out between 7 and 14 Å, and each sum is of the faded ones, though the chief couplings are given whole. In the model, parallel spins lie 84 meV per spin above this order, with the structure held.", "In the model this order is stable against every small turn, so no spiral, canting or other order lies lower.", "In one direction its order has next to no stiffness, since its layers or chains are hardly coupled or since couplings cancel, and a lone layer or chain of such spins never quite orders. So the Monte Carlo's figure is only an estimate: the temperature at which the order spreads across the finite sample that was simulated, or across one of its layers. Whether and where the real crystal orders would depend on its anisotropy and on quantum fluctuations, which are left out.", "The magnons are from linear spin-wave theory without anisotropy. The long waves' speed in the slowest direction couldn't be settled."]}, "run_times": {"this_property": ["r²SCAN single point (14 atoms, 96 k-points, spin-polarised, light settings): 17 s on 4 vCPUs (AMD EPYC).", "r²SCAN single point with exchange couplings (14 atoms, 162 k-points, spin-polarised): 2.7 min on 16 vCPUs (AMD EPYC).", "UppASD, classical Heisenberg Monte Carlo temperature scan with the model's ground state and spin waves (2 spins and 118 couplings per cell, supercells of some thousands of spins): 22 s on 16 vCPUs (Intel Xeon).", "Together these used 50 vCPU-minutes."]}}